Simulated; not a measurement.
{"formula": "Rb3Sb2Br9", "space_group": "P-3m1", "property": "relaxed structure and ground state", "method": {"name": "RPBE", "program": "dft", "in_general": "The crystal is relaxed with density functional theory in a plane-wave PAW code, using RPBE, a GGA functional, with spin. DFT starts from a learned potential's guess (PET-MAD or PET-OMat) where that lies near the starting structure, and from the starting structure too where the guess goes far. A few collinear magnetic orders are tried wherever a moment survives, and the relaxation keeps the starting symmetry unless such an order lowers it. All this is at 0 K, for perfectly ordered crystals, without zero-point energy, spin–orbit coupling, a Hubbard U or long-range dispersion forces."}, "values": {"volume_Å3_per_atom": 43.97, "density_g_per_cm3": 3.29, "formation_energy_eV_per_atom": -1.16, "band_gap_eV": 2.21, "least_direct_gap_eV": 2.21, "magnetic_order": "none"}, "structure": {"cell": {"a": 8.347, "c": 10.203}, "sites": [["Rb", "1a", 0, 0, 0], ["Rb", "2d", "1/3", "2/3", 0.3147], ["Sb", "2d", "1/3", "2/3", 0.8173], ["Br", "3e", 0.5, 0, 0], ["Br", "6i", 0.1772, 0.8228, 0.6724]], "relaxed_in": "RPBE", "starting_structure": "a calculated one from the Materials Project", "before_relaxation": {"space_group": "P-3m1", "cell": {"a": 7.853, "c": 9.705}, "sites": [["Rb", "1a", 0, 0, 0], ["Rb", "2d", "1/3", "2/3", 0.3326], ["Sb", "2d", "1/3", "2/3", 0.8093], ["Br", "3e", 0.5, 0, 0], ["Br", "6i", 0.1687, 0.8313, 0.6597]]}}, "notes_on_the_results": {"notes": ["Relaxed Rb₃Sb₂Br₉: space group P-3m1, 14 atoms in the primitive cell, 43.97 Å³ per atom, 3.29 g/cm³", "Neighbours: Rb1 has 12 Br (6 at 4.17 and 6 at 4.21 Å) [RbBr₁₂ cuboctahedron]. Rb2 has 12 Br (3 at 4.01, 6 at 4.18 and 3 at 4.29 Å) [RbBr₁₂ cuboctahedron]. Sb has 6 Br (3 at 2.70 and 3 at 3.05 Å). Br1 has 2 Sb at 3.05 Å (180° apart) and 4 Rb (2 at 4.01 and 2 at 4.17 Å). Br2 has 1 Sb at 2.70 Å and 4 Rb (2 at 4.18, 1 at 4.21 and 1 at 4.29 Å).", "Formation energy: −1.160 eV per atom, from bcc Rb (space group Im-3m), rhombohedral Sb (space group R-3m) and solid Br₂ (space group Cmce).", "Magnetism: no moments survive from a start with parallel spins.", "Band gap (RPBE): 2.21 eV, direct, at Γ."]}, "run_times": {"this_calculation": ["RPBE single point (14 atoms, 18 k-points, spin-polarised): 20 s on 4 vCPUs (Intel Xeon).", "RPBE relaxation, 2 runs (14 atoms, 18 k-points): 12 s (2 steps) and 26 s (9 steps) on 4 vCPUs (Intel Xeon).", "RPBE relaxation (14 atoms, 100 k-points, 2 steps): 5 s on 16 vCPUs (AMD EPYC).", "RPBE single point with band energies, 2 runs (14 atoms, 18 k-points): 13 s (bands at 9 k-points) and 28 s (bands at 35 k-points) on 4 vCPUs (Intel Xeon).", "Together these used 7.9 vCPU-minutes."]}}